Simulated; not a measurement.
{"material": "amorphous SiO₂/largely crystalline HfO₂ with an oxide layer of 75% Ba and 25% Sr", "family": "dipole layers between amorphous silica and largely crystalline hafnia", "design": {"dopant": "Sr", "codopant": "Ba", "share": 75}, "added_cations_1e14_per_cm2": {"Ba": 5.44, "Sr": 1.81}, "method": "Learned potentials made this structure. NEP89 quenched the two films, and PET-MAD relaxed them, and then, with every mass set to 25 u, melted the middle of the stack at 5000 K, held it at 3200 K for 4.5 ps, cooled it to 1400 K in 9 ps and then to 100 K, and relaxed it. r²SCAN at 500 eV (PAW, Γ point, dipole correction) then relaxed it for up to 12 steps, towards 0.12 eV/Å. Atoms tagged 0 stayed where the potentials put them, and those tagged 2 moved as one body. The undoped stacks' and crystalline oxides' values were calculated beforehand in the DFT code, with the same PAW files. A threshold shift is the vacuum step of a blank, which is the same stack with a layer of HfO₂, less this stack's.", "check_against_measurements": "This method missed its check: for six elements, differences between mean shifts were 0.32 V off, where 0.25 was allowed and predicting no change gives 0.44. That supports a large change's direction, and not its size. The other quantities are unchecked. No measured shift was compared for Ba. Measured with Sr alone, in other stacks: the most negative of five caps of unknown dose (Kirsch et al., Applied Physics Letters, 2008), whose shifts were 0.25 to 0.6 V in size (Sivasubramani et al., VLSI Symposium 2007).", "limits": "There is no silicon channel, gate metal or fixed charge, and the layer was put at the interface by hand. The potentials have no explicit long-range electrostatics. PET-MAD's energies favour large dipoles more than r²SCAN's do, so it probably exaggerates differences between layers. The slab's free faces can set its gap. The melt's height is fixed by an assumed volume for each oxide, which the added thickness mostly repeats.", "note": "This is one small glass. Its step scatters from glass to glass by 0.6 to 1.2 V, depending on the layer, so only the mean of many is a prediction. A state's shares are as the DFT code divides it among the atoms, and another division would give other shares.", "zero_of_the_shifts": "The blank only adds HfO₂ to HfO₂, which should shift nothing, yet its vacuum step lies 0.26 ± 0.05 V from that of the stack with no layer, for an unknown cause. So the zero of these shifts is unsure by about that much, and those from the blank were mostly more negative than the measured ones.", "threshold_shift_of_all_cells_V": {"mean": -1.369, "standard_error": 0.078, "cells": 128, "mean_from_the_stack_with_no_layer": -1.104}, "r2SCAN": {"vacuum_step_hafnia_less_silica_eV": -0.55, "slab_gap_eV": 4.288, "highest_filled_state_shares": {"O": 0.93, "Si": 0.03, "Hf": 0.0, "Ba": 0.03, "Sr": 0.0}, "lowest_empty_state_shares": {"O": 0.41, "Si": 0.01, "Hf": 0.58, "Ba": 0.01, "Sr": 0.0}, "threshold_shift_V": -1.14, "largest_force_left_eV_per_angstrom": 0.103, "dopants": {"Ba": {"effective_coordination_number": 5.74, "oxygen_bond_angstrom": 2.673, "share_of_its_oxygens_on_Si": 0.66, "share_of_its_oxygens_on_Hf": 0.34}, "Sr": {"effective_coordination_number": 4.92, "oxygen_bond_angstrom": 2.437, "share_of_its_oxygens_on_Si": 0.64, "share_of_its_oxygens_on_Hf": 0.45}}, "Si_O_Si_bridges": 42, "oxygens_on_one_Si": 12, "O_O_bonds": 0}, "structure_from_the_learned_potentials": {"cell_angstrom": [10.5, 10.5, 29.0], "elements": "O O O O O O O O O Si O O Si Si O Si Si Si O O O O O O O Si O O O O O Si O O O O O O O O O O Si Si Si O Si O O O Si O O O Si Si O O Si Si Si O Si O Si Si O O Si O Si Si O Hf O O O O O O O Hf Hf O O O Hf Hf O Hf O O O Hf Hf O Hf O O O Hf O O O O O O Hf O O O O Hf O O Hf O Hf Hf O O O O Hf O Hf O O O O O Hf O Hf Hf O Hf Hf O Hf O Hf O O O O Ba Ba O Ba O O O Sr Ba Ba O O Ba Sr", "tags": "1001000100101011101011011101100011011110001100100000001011101111101100002221211212211121211222111111121212112122211111221221121112222212212221221111111111111111", "positions_angstrom": [[2.098, 2.039, 10.263], [7.977, 2.748, 6.835], [0.426, 9.484, 7.417], [7.073, 9.82, 12.99], [2.584, 2.646, 5.707], [4.185, 0.449, 6.168], [9.515, 9.741, 5.23], [1.867, 5.46, 10.036], [2.039, 4.202, 7.733], [7.746, 1.691, 8.03], [10.297, 7.844, 11.634], [6.371, 1.012, 7.573], [3.2, 1.777, 9.082], [0.568, 9.525, 5.79], [6.276, 5.251, 13.456], [5.058, 4.288, 9.179], [2.454, 5.271, 11.644], [9.56, 9.828, 8.205], [5.432, 3.679, 10.663], [1.297, 8.131, 5.293], [8.822, 6.348, 9.856], [4.159, 0.625, 9.624], [8.597, 4.931, 5.593], [7.623, 7.928, 11.359], [7.473, 2.18, 9.646], [2.165, 2.282, 11.94], [0.085, 3.268, 6.205], [7.735, 3.516, 11.978], [2.66, 8.285, 13.446], [8.351, 9.051, 7.449], [9.152, 0.88, 8.035], [5.559, 10.349, 6.826], [2.754, 1.056, 12.75], [1.283, 5.438, 12.707], [2.138, 6.81, 7.469], [3.339, 8.603, 9.862], [9.494, 9.148, 9.678], [4.648, 3.8, 15.068], [2.958, 3.732, 11.914], [9.245, 4.48, 8.177], [2.243, 1.184, 7.859], [7.773, 6.522, 7.544], [7.773, 4.709, 13.176], [3.881, 7.293, 13.13], [9.147, 3.828, 6.669], [1.614, 5.299, 5.41], [6.49, 0.769, 13.563], [8.038, 7.598, 5.208], [1.598, 0.23, 5.457], [6.657, 4.666, 8.804], [1.607, 3.85, 6.215], [4.051, 5.562, 8.727], [10.165, 6.702, 6.573], [6.602, 9.758, 5.686], [6.653, 2.663, 11.063], [1.216, 6.734, 6.134], [8.244, 4.128, 14.675], [3.65, 6.318, 11.833], [4.562, 9.528, 9.546], [2.69, 1.112, 6.29], [5.303, 5.222, 14.781], [4.088, 6.3, 14.438], [9.064, 7.819, 10.658], [5.305, 8.001, 12.822], [6.397, 8.788, 11.94], [8.066, 5.465, 8.725], [4.207, 2.996, 8.587], [5.761, 9.468, 10.642], [8.619, 6.443, 6.171], [5.19, 9.317, 8.058], [2.451, 5.576, 8.481], [8.099, 9.102, 5.837], [5.654, 3.932, 21.975], [4.184, 7.432, 23.362], [2.889, 2.185, 23.738], [1.948, 0.391, 18.024], [5.331, 9.182, 23.788], [4.645, 4.114, 18.018], [0.623, 2.469, 12.411], [8.184, 3.933, 21.785], [6.942, 5.681, 20.11], [6.771, 5.682, 22.266], [1.52, 2.185, 22.263], [1.81, 2.163, 20.031], [10.022, 3.569, 18.809], [1.768, 5.669, 20.158], [1.521, 9.184, 22.26], [8.281, 5.498, 16.152], [0.082, 2.182, 23.789], [3.271, 0.459, 19.625], [4.466, 0.058, 17.868], [2.89, 9.187, 23.735], [2.888, 5.688, 23.736], [4.184, 0.432, 23.365], [8.297, 4.048, 19.633], [4.361, 2.12, 19.771], [3.375, 3.857, 19.627], [7.148, 10.492, 17.974], [0.171, 9.26, 16.294], [4.448, 7.479, 18.048], [5.609, 9.116, 18.54], [2.934, 7.434, 21.778], [1.77, 9.194, 20.087], [5.329, 5.681, 23.788], [1.488, 7.375, 18.196], [8.139, 5.685, 23.742], [7.511, 2.193, 19.953], [8.277, 0.324, 19.55], [0.404, 3.934, 21.976], [6.998, 9.18, 20.177], [0.405, 7.434, 21.975], [0.082, 9.184, 23.788], [9.435, 7.433, 23.368], [7.46, 4.5, 17.873], [10.273, 5.437, 16.584], [5.653, 5.763, 18.301], [9.895, 0.772, 18.481], [0.609, 9.336, 18.177], [4.183, 3.931, 23.366], [8.184, 0.434, 21.783], [0.93, 2.236, 16.115], [8.14, 2.186, 23.743], [8.186, 7.432, 21.784], [0.843, 2.166, 18.094], [1.995, 4.01, 18.041], [6.772, 2.184, 22.268], [4.276, 5.742, 19.889], [7.088, 7.493, 18.057], [4.306, 9.148, 20.049], [2.934, 0.434, 21.779], [5.656, 0.434, 21.976], [9.437, 0.432, 23.366], [0.405, 0.434, 21.972], [1.519, 5.685, 22.262], [3.036, 7.429, 19.66], [5.331, 2.183, 23.792], [6.772, 9.183, 22.265], [8.21, 7.442, 19.712], [5.658, 7.433, 21.975], [9.434, 3.933, 23.369], [8.14, 9.186, 23.741], [0.609, 5.488, 18.439], [2.932, 3.934, 21.781], [0.081, 5.684, 23.79], [5.286, 0.545, 14.593], [7.749, 1.273, 14.44], [1.65, 9.579, 11.206], [2.927, 10.405, 15.124], [9.445, 8.933, 19.289], [8.126, 9.419, 15.778], [8.471, 7.093, 15.166], [6.1, 5.755, 16.106], [8.952, 5.605, 12.659], [0.009, 7.097, 13.848], [2.234, 4.291, 15.224], [10.112, 4.149, 10.865], [9.475, 5.921, 19.534], [6.165, 1.551, 12.12], [5.835, 2.159, 16.867], [9.814, 2.253, 14.378]]}, "structure_after_r2SCAN": {"cell_angstrom": [10.5, 10.5, 29.0], "elements": "O O O O O O O O O Si O O Si Si O Si Si Si O O O O O O O Si O O O O O Si O O O O O O O O O O Si Si Si O Si O O O Si O O O Si Si O O Si Si Si O Si O Si Si O O Si O Si Si O Hf O O O O O O O Hf Hf O O O Hf Hf O Hf O O O Hf Hf O Hf O O O Hf O O O O O O Hf O O O O Hf O O Hf O Hf Hf O O O O Hf O Hf O O O O O Hf O Hf Hf O Hf Hf O Hf O Hf O O O O Ba Ba O Ba O O O Sr Ba Ba O O Ba Sr", "tags": "1001000100101011101011011101100011011110001100100000001011101111101100002221211212211121211222111111121212112122211111221221121112222212212221221111111111111111", "positions_angstrom": [[2.106, 2.102, 10.179], [7.977, 2.748, 6.835], [0.426, 9.484, 7.417], [7.22, 9.901, 12.878], [2.584, 2.646, 5.707], [4.185, 0.449, 6.168], [9.515, 9.741, 5.23], [1.861, 5.49, 10.012], [2.039, 4.202, 7.733], [7.746, 1.691, 8.03], [10.359, 7.861, 11.626], [6.371, 1.012, 7.573], [3.231, 1.797, 9.04], [0.568, 9.525, 5.79], [6.418, 5.574, 13.097], [5.058, 4.294, 9.142], [2.556, 5.284, 11.564], [9.56, 9.828, 8.205], [5.408, 3.686, 10.616], [1.297, 8.131, 5.293], [8.856, 6.334, 9.845], [4.178, 0.651, 9.604], [8.597, 4.931, 5.593], [7.666, 7.894, 11.356], [7.508, 2.232, 9.594], [2.258, 2.298, 11.844], [0.085, 3.268, 6.205], [7.767, 3.661, 11.814], [2.67, 8.269, 13.223], [8.351, 9.051, 7.449], [9.152, 0.88, 8.035], [5.559, 10.349, 6.826], [2.903, 1.064, 12.578], [1.466, 5.433, 12.694], [2.138, 6.81, 7.469], [3.471, 8.614, 9.962], [9.505, 9.134, 9.667], [4.98, 3.812, 14.577], [3.062, 3.742, 11.805], [9.245, 4.48, 8.177], [2.243, 1.184, 7.859], [7.773, 6.522, 7.544], [7.868, 4.871, 12.992], [3.934, 7.335, 12.917], [9.147, 3.828, 6.669], [1.614, 5.299, 5.41], [6.633, 0.864, 13.408], [8.038, 7.598, 5.208], [1.598, 0.23, 5.457], [6.657, 4.666, 8.804], [1.607, 3.85, 6.215], [4.051, 5.562, 8.727], [10.165, 6.702, 6.573], [6.602, 9.758, 5.686], [6.691, 2.751, 10.978], [1.216, 6.734, 6.134], [8.101, 4.333, 14.536], [3.773, 6.322, 11.636], [4.644, 9.57, 9.566], [2.69, 1.112, 6.29], [5.472, 5.31, 14.419], [4.168, 6.311, 14.196], [9.113, 7.794, 10.67], [5.3, 8.177, 12.701], [6.492, 8.864, 11.87], [8.066, 5.465, 8.725], [4.233, 3.002, 8.511], [5.938, 9.571, 10.541], [8.619, 6.443, 6.171], [5.19, 9.317, 8.058], [2.451, 5.576, 8.481], [8.099, 9.102, 5.837], [5.897, 3.75, 21.518], [4.428, 7.251, 22.906], [3.132, 2.004, 23.281], [2.184, 0.218, 17.61], [5.574, 9.0, 23.331], [4.745, 4.009, 17.526], [0.751, 2.508, 12.391], [8.427, 3.752, 21.328], [7.173, 5.525, 19.685], [7.014, 5.5, 21.809], [1.763, 2.004, 21.806], [2.024, 2.003, 19.587], [10.182, 3.383, 18.266], [1.99, 5.462, 19.687], [1.765, 9.002, 21.804], [8.319, 5.805, 15.941], [0.326, 2.0, 23.332], [3.53, 0.298, 19.18], [4.699, -0.11, 17.423], [3.133, 9.005, 23.278], [3.131, 5.507, 23.28], [4.428, 0.25, 22.908], [8.496, 3.873, 19.167], [4.574, 1.985, 19.283], [3.534, 3.706, 19.173], [7.391, 10.303, 17.516], [0.585, 9.013, 15.867], [4.69, 7.313, 17.646], [5.838, 8.955, 18.055], [3.178, 7.252, 21.321], [2.02, 9.007, 19.637], [5.572, 5.5, 23.331], [1.745, 7.177, 17.768], [8.382, 5.503, 23.285], [7.75, 1.998, 19.487], [8.505, 0.128, 19.095], [0.647, 3.753, 21.519], [7.235, 8.976, 19.698], [0.648, 7.253, 21.518], [0.326, 9.002, 23.331], [9.678, 7.252, 22.911], [7.575, 4.326, 17.468], [10.355, 5.437, 16.162], [5.83, 5.574, 17.916], [10.102, 0.551, 17.979], [0.886, 9.135, 17.777], [4.426, 3.75, 22.909], [8.428, 0.252, 21.327], [1.131, 2.014, 15.712], [8.384, 2.004, 23.286], [8.429, 7.251, 21.327], [1.04, 1.975, 17.672], [2.158, 3.826, 17.57], [7.015, 2.002, 21.811], [4.497, 5.558, 19.5], [7.437, 7.207, 17.565], [4.565, 8.997, 19.592], [3.177, 0.253, 21.322], [5.9, 0.252, 21.519], [9.68, 0.251, 22.91], [0.649, 0.252, 21.515], [1.763, 5.504, 21.805], [3.28, 7.246, 19.221], [5.574, 2.001, 23.336], [7.016, 9.002, 21.808], [8.474, 7.252, 19.285], [5.902, 7.251, 21.518], [9.678, 3.752, 22.913], [8.383, 9.005, 23.284], [0.804, 5.308, 17.957], [3.175, 3.752, 21.324], [0.325, 5.502, 23.334], [5.43, 0.64, 14.422], [7.91, 1.451, 14.212], [1.649, 9.617, 11.106], [3.052, 10.331, 14.911], [9.697, 8.74, 18.84], [8.648, 9.667, 15.358], [8.58, 7.294, 14.832], [6.181, 5.836, 15.784], [9.234, 5.528, 12.576], [0.316, 7.122, 13.874], [2.581, 4.029, 14.814], [10.209, 4.09, 10.76], [9.71, 5.716, 19.108], [6.258, 1.6, 11.986], [6.109, 2.106, 16.498], [9.861, 2.728, 14.297]]}, "run_times": ["melt and quench of 2 cells with the learned potential PET-MAD, 64 runs (160 atoms): 3,698 to 8,943 s each on 4 vCPUs (AMD EPYC, Intel Xeon).", "r²SCAN relaxation, 128 runs (160 atoms): 133 to 767 s each on 16 vCPUs (AMD EPYC, Intel Xeon).", "HSE06 single point, 4 runs (160 atoms): 456 to 1,087 s each on 16 vCPUs (AMD EPYC, Intel Xeon)."]}